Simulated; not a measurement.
{"conductor": "Mo (bcc)", "boundary": "Σ7 (321)[-111] symmetric tilt boundary", "disorientation_deg": 38.2, "guest": "S", "series": ["The resistance that guests add to the Σ7 (321)[-111] symmetric tilt boundary of Mo (bcc)", "The resistance that S adds to conductors' grain boundaries"], "method": "Landauer transmission at zero bias between two semi-infinite perfect crystals, from plane-wave PAW DFT in our DFT code, in r²SCAN, PBEsol and LAK (the meta-GGA of Lebeda, Aschebrock and Kümmel), all on one structure. The junction's potential comes from a slab of 60 atoms, with about 15 Å or more of each crystal, k-points that span 38 Å or more, a Gaussian smearing of 0.1 eV and no search for lower electronic states. Each crystal's potential comes from a bulk run of its own. The plane waves fade out smoothly around 450 eV in r²SCAN, 300 eV in PBEsol and 570 eV in LAK. The conductance per area, G, is averaged over the electrons' energies at 300 K, with the atoms at rest, and is summed over 1,406 inequivalent k-points in r²SCAN, which the program refined. With G₁ and G₂ the perfect crystals' ballistic conductances, the specific resistance is 1/G − (1/G₁ + 1/G₂)/2, a formula that takes the arriving electrons' directions to be randomised. 1 fΩ m² is 10⁻¹⁵ Ω m². Those sizes and methods are of the cell with 5.38 guests per nm². The clean boundary has the same cutoffs, in its own repeat.", "structure_found_by": "The clean boundary is flat, ordered and at 0 K. 2,444 trials on interatomic potentials, ranked by the learned potential PET-MAD, proposed its forms. r²SCAN relaxed the best in a periodic bicrystal, whose boundaries are about 13 Å apart, and this is the lowest that ended soundly, or the simplest that ties with it. It was then set between two perfect crystals at r²SCAN's lattice, which were held at the offset of that bicrystal's grains, and r²SCAN relaxed the 20 Å between them again, in a slab with about 7 Å or more of each. At 1.08 guests per nm², a learned potential proposed the guest's sites, r²SCAN relaxed 6 of them, and the lowest sound one was taken. Each denser cell starts from that site in a smaller repeat, with no new search, so it needn't be the lowest form at its coverage, and whether it would form wasn't calculated. Every cell was relaxed as a bicrystal with guests at one of its two boundaries, whose grains could part and slide, and then between perfect crystals as the clean one was. The guests are an ordered array, and not a random one. The dilute guest had no moment over 0.1 μB, so no cell has spin.", "tests": "On 15 ordered grain boundaries in 11 conductors, 25 Å of each crystal in the slab changed the resistance by at most 0.5%. Relaxing a region about 10 Å thicker around each of those boundaries changed its resistance by at most 2%. As a second code, SIESTA with TBtrans repeated 200 of our smaller ordered boundaries in PBEsol, on the same structures and by the same formula. Of those, 95 had a guest, and 183 were drawn at random. It gave no result on 2 more. Our DFT code's whole resistance differed from SIESTA's by a median 1.3%, and by at most 20%. In seven null tests, in which the guest was the host's own atom in a shaken supercell, the resistance came within 1.5% of the clean boundary's, and our margin for a real change is twice that. Without the refined run, what the guests add in the main method moved by a median 0.2% of the clean boundary's resistance, and by at most 3%, in 51 cells of 19 cases. A null test at copper's coherent twin was then 3.6% off, so without that run the margin is 7% at a boundary that reflects under a tenth.", "lab_check": "We found no usable measurement of what a known amount of an impurity adds to a boundary's resistance. On elemental metals' clean boundaries this method missed its lab check, as in earlier studies, since real polycrystals resisted up to several times as much.", "the_dilute_site": {"about": "In r²SCAN, PBEsol and RPBE, on r²SCAN's structures, scaled to each method's lattice, at a fixed length and at 0 K. A negative energy favours the boundary over the guest's lowest site in the bulk. In 20 tests, twice the area moved such an energy by about 0.04 eV on average (3 to 6% of the mean size), and by 0.2 eV at most. The lab check above isn't of these energies.", "sort": "an added atom", "distance_from_the_boundary's_plane_A": 0.56, "segregation_energy_eV": {"r²SCAN": -2.47, "PBEsol": -2.17, "RPBE": -2.19}}, "by_coverage": [{"guests_per_nm2": 1.08, "guests'_spacing_along_their_rows_and_between_those_A": [9.3, 9.9], "doubts": ["Some of these results are doubtful; see the notes after them."], "results": {"r²SCAN": {"specific_resistance_fOhm_m2": 0.803, "conductance_per_fOhm_m2": 0.6088, "perfect_crystal's_ballistic_conductance_per_fOhm_m2": 1.19, "percent_of_channels_reflected": 48.9, "program's_estimate_of_the_k_sum's_error_in_the_conductance_percent": 0.8}, "PBEsol": {"specific_resistance_fOhm_m2": 0.771, "conductance_per_fOhm_m2": 0.6321, "perfect_crystal's_ballistic_conductance_per_fOhm_m2": 1.23, "percent_of_channels_reflected": 48.7, "program's_estimate_of_the_k_sum's_error_in_the_conductance_percent": 0.7}, "LAK": {"specific_resistance_fOhm_m2": 0.847, "conductance_per_fOhm_m2": 0.5817, "perfect_crystal's_ballistic_conductance_per_fOhm_m2": 1.15, "percent_of_channels_reflected": 49.3, "program's_estimate_of_the_k_sum's_error_in_the_conductance_percent": 0.7}}, "clean_boundary's_specific_resistance_fOhm_m2": {"r²SCAN": 0.767, "PBEsol": 0.738, "LAK": 0.802}, "added_resistance_fOhm_m2": {"r²SCAN": 0.037, "PBEsol": 0.033, "LAK": 0.045}, "added_as_percent_of_the_clean": {"r²SCAN": 5, "PBEsol": 4, "LAK": 6}, "agreement": "All 3 methods with a value have it raise the resistance, by 4% to 6%.", "in_r²SCAN": {"guest's_neighbours_within_1.25_times_its_shortest_bonds_A": {"Mo": [2.31, 2.33, 2.38, 2.44, 2.45, 2.45, 2.85]}, "widening_over_the_clean_boundary_A": 0.14, "grains'_slide_from_the_start_A": 0.15, "largest_change_in_a_distance_under_3.5_A_from_the_start_A": 0.06, "guest's_Bader_charge_e": -1.21}, "notes_on_the_results": {"doubts": ["In r²SCAN and PBEsol and LAK this cell or the clean one lacks the second, refined self-consistent run, so their difference is less sure.", "In the transmission's longer slab r²SCAN leaves a force of 0.12 eV/Å on a relaxed atom."]}}, {"guests_per_nm2": 2.69, "guests'_spacing_along_their_rows_and_between_those_A": [5.5, 6.8], "doubts": ["Some of these results are doubtful; see the notes after them."], "results": {"r²SCAN": {"specific_resistance_fOhm_m2": 1.03, "conductance_per_fOhm_m2": 0.5354, "perfect_crystal's_ballistic_conductance_per_fOhm_m2": 1.19, "percent_of_channels_reflected": 55.0, "program's_estimate_of_the_k_sum's_error_in_the_conductance_percent": 0.8}, "PBEsol": {"specific_resistance_fOhm_m2": 0.977, "conductance_per_fOhm_m2": 0.5588, "perfect_crystal's_ballistic_conductance_per_fOhm_m2": 1.23, "percent_of_channels_reflected": 54.6, "program's_estimate_of_the_k_sum's_error_in_the_conductance_percent": 0.7}, "LAK": {"specific_resistance_fOhm_m2": 1.09, "conductance_per_fOhm_m2": 0.5087, "perfect_crystal's_ballistic_conductance_per_fOhm_m2": 1.14, "percent_of_channels_reflected": 55.5, "program's_estimate_of_the_k_sum's_error_in_the_conductance_percent": 0.7}}, "clean_boundary's_specific_resistance_fOhm_m2": {"r²SCAN": 0.767, "PBEsol": 0.738, "LAK": 0.802}, "added_resistance_fOhm_m2": {"r²SCAN": 0.261, "PBEsol": 0.239, "LAK": 0.29}, "added_as_percent_of_the_clean": {"r²SCAN": 34, "PBEsol": 32, "LAK": 36}, "agreement": "All 3 methods with a value have it raise the resistance, by 32% to 36%.", "in_r²SCAN": {"guest's_neighbours_within_1.25_times_its_shortest_bonds_A": {"Mo": [2.35, 2.36, 2.43, 2.44, 2.45, 2.45, 2.82]}, "widening_over_the_clean_boundary_A": 0.31, "grains'_slide_from_the_start_A": 0.3, "largest_change_in_a_distance_under_3.5_A_from_the_start_A": 0.17, "guest's_Bader_charge_e": -1.22}, "notes_on_the_results": {"doubts": ["In r²SCAN and PBEsol and LAK this cell or the clean one lacks the second, refined self-consistent run, so their difference is less sure.", "In the transmission's longer slab r²SCAN leaves a force of 0.12 eV/Å on a relaxed atom."]}}, {"guests_per_nm2": 5.38, "guests'_spacing_along_their_rows_and_between_those_A": [2.7, 6.8], "doubts": ["Some of these results are doubtful; see the notes after them."], "results": {"r²SCAN": {"specific_resistance_fOhm_m2": 1.08, "conductance_per_fOhm_m2": 0.5206, "perfect_crystal's_ballistic_conductance_per_fOhm_m2": 1.19, "percent_of_channels_reflected": 56.3, "program's_estimate_of_the_k_sum's_error_in_the_conductance_percent": 0.7}, "PBEsol": {"specific_resistance_fOhm_m2": 1.01, "conductance_per_fOhm_m2": 0.5483, "perfect_crystal's_ballistic_conductance_per_fOhm_m2": 1.23, "percent_of_channels_reflected": 55.5, "program's_estimate_of_the_k_sum's_error_in_the_conductance_percent": 0.7}, "LAK": {"specific_resistance_fOhm_m2": 1.17, "conductance_per_fOhm_m2": 0.4898, "perfect_crystal's_ballistic_conductance_per_fOhm_m2": 1.15, "percent_of_channels_reflected": 57.3, "program's_estimate_of_the_k_sum's_error_in_the_conductance_percent": 0.7}}, "clean_boundary's_specific_resistance_fOhm_m2": {"r²SCAN": 0.767, "PBEsol": 0.738, "LAK": 0.802}, "added_resistance_fOhm_m2": {"r²SCAN": 0.314, "PBEsol": 0.274, "LAK": 0.367}, "added_as_percent_of_the_clean": {"r²SCAN": 41, "PBEsol": 37, "LAK": 46}, "agreement": "All 3 methods with a value have it raise the resistance, by 37% to 46%.", "in_r²SCAN": {"guest's_neighbours_within_1.25_times_its_shortest_bonds_A": {"Mo": [2.35, 2.36, 2.42, 2.45, 2.48, 2.52], "S": [2.73, 2.73]}, "widening_over_the_clean_boundary_A": 0.5, "grains'_slide_from_the_start_A": 0.22, "largest_change_in_a_distance_under_3.5_A_from_the_start_A": 0.43, "guest's_Bader_charge_e": -1.06}, "notes_on_the_results": {"doubts": ["In r²SCAN and PBEsol and LAK this cell or the clean one lacks the second, refined self-consistent run, so their difference is less sure.", "In the transmission's longer slab r²SCAN leaves a force of 0.11 eV/Å on a relaxed atom."]}}], "the_boundary": {"about": "In r²SCAN, for the clean boundary in the periodic bicrystal. A bond joins atoms within 3.8 Å. An atom is disturbed if its neighbours lie, as a root mean square, over a tenth of the shortest bond from their places in either grain.", "lattice_constants_A": [3.151, 3.151, 3.151], "energy_J_m2": 1.988, "excess_volume_A3_per_A2": 0.24, "repeat's_area_A2": 18.6, "the_boundary's_plane_is": "no mirror or glide plane", "disturbed_atoms_per_nm2": 32.3, "net_bonds_missing_per_nm2": 10.8, "shortest_distances_A": {"bicrystal": {"Mo–Mo": 2.5}, "bulk": {"Mo–Mo": 2.73}}}, "structure_at_5.38_guests_per_nm2": {"guest's_place_among_the_atoms_between_counted_from_0": 11, "repeat_in_the_plane_A": [[2.7287, 0.0, 0.0], [-0.9096, 6.8065, 0.0]], "lower_crystal": {"fills_the_heights_below_A": 3.257, "vectors_A": [[2.7287, 0.0, 0.0], [-0.9096, 6.8065, 0.0], [-0.9096, 2.4309, 0.8421]], "atoms_A": [["Mo", -0.013, 4.625, 6.205]]}, "atoms_between_A": [["Mo", 1.806, 4.135, 3.678], ["Mo", 0.891, 6.566, 4.516], ["Mo", 0.891, 2.188, 5.355], ["Mo", -0.014, 4.62, 6.203], ["Mo", -0.02, 0.255, 7.06], ["Mo", 1.823, 2.675, 7.881], ["Mo", 0.892, 5.125, 8.71], ["Mo", 0.891, 0.732, 9.623], ["Mo", -0.004, 3.135, 10.326], ["Mo", 1.759, 5.614, 11.21], ["Mo", 1.841, 1.186, 12.304], ["S", 2.106, 3.6, 12.619], ["Mo", -0.227, 5.812, 13.764], ["Mo", 0.735, 3.21, 14.496], ["Mo", 1.627, 0.834, 15.346], ["Mo", 1.626, 5.172, 16.224], ["Mo", -0.213, 2.75, 17.052], ["Mo", 0.709, 0.321, 17.889], ["Mo", 0.7, 4.694, 18.737], ["Mo", 1.613, 2.258, 19.574], ["Mo", 1.608, 6.637, 20.417], ["Mo", -0.205, 4.203, 21.257], ["Mo", 0.703, 1.778, 22.105], ["Mo", 0.71, 6.152, 22.937]], "upper_crystal": {"fills_the_heights_above_A": 23.362, "vectors_A": [[-2.7287, 0.0, 0.0], [0.9096, -6.8065, 0.0], [0.9096, -2.4309, 0.8421]], "atoms_A": [["Mo", 1.614, 2.266, 19.573]]}}, "run_times": ["r²SCAN relaxation between two leads, in our DFT code, 2 runs (39 to 40 atoms): 66 to 97 s each on 16 vCPUs (AMD EPYC, AMD EPYC 9755).", "r²SCAN relaxation of a bicrystal and its third vector, in our DFT code (151 atoms): 25 s on one H100.", "r²SCAN relaxation of a bicrystal and its third vector, in our DFT code (150 atoms): 181 s on 32 vCPUs (AMD EPYC).", "r²SCAN relaxation between two leads, in our DFT code, 2 runs (79 to 196 atoms): 21 to 22 s each on one H100.", "r²SCAN transmission in our DFT code, 2 runs (119 to 296 atoms): 123 to 481 s each on one H100.", "PBEsol transmission in our DFT code, 2 runs (119 to 296 atoms): 108 to 432 s each on one H100.", "LAK transmission in our DFT code, 2 runs (119 to 296 atoms): 157 to 687 s each on one H100.", "r²SCAN transmission in our DFT code, 2 runs (59 to 60 atoms): 1,056 to 2,226 s each on 16 vCPUs (AMD EPYC, Intel Xeon).", "PBEsol transmission in our DFT code, 2 runs (59 to 60 atoms): 1,030 to 1,383 s each on 16 vCPUs (AMD EPYC, Intel Xeon).", "LAK transmission in our DFT code, 2 runs (59 to 60 atoms): 1,233 to 2,984 s each on 16 vCPUs (AMD EPYC, AMD EPYC 9755).", "r²SCAN relaxation of a bicrystal and its third vector, in our DFT code, 4 runs (30 to 61 atoms): 48 to 143 s each on 16 vCPUs (AMD EPYC, Intel Xeon)."]}